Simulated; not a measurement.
{"formula": "CsCa(CO3)F", "space_group": "P-62m", "property": "electronic permittivity and Born charges", "method": {"name": "HSE06 perturbation theory, with the ions held, on the structure from r²SCAN", "program": "dft", "known_error": "In our tests of HSE06 on 19 crystals without moments, the electronic permittivity was typically 2% from the measured one, and at worst 35% too low."}, "notes": ["The indices and the reflectance, at normal incidence, hold well below the gap and above the vibrations, and the polarisability is by Clausius and Mossotti's relation. A single permittivity is a mean over directions, and the single index and the reflectance follow from the mean electronic permittivity. The principal indices are listed lowest first, and the birefringence is their spread.", "Tensors have x along a and y in the plane of a and b, and a Born tensor is that of the atom at its site's listed position, with a row for each direction of the field. An element's sites are numbered in the structure's order.", "The structure's stability wasn't tested in HSE06.", "The remaining notes are on the crystal's structure and ground state.", "The gap in r²SCAN is typically 20 to 30% too narrow, by our tests."], "values": {"electronic_permittivity": 2.43, "refractive_index": 1.56, "principal_refractive_indices": [1.493, 1.591, 1.591], "birefringence": 0.098, "reflectance_below_the_gap": 0.048, "electronic_polarisability_Å3_per_formula_unit": 8.72, "electronic_permittivity_tensor": [[2.53, 0, 0], [0, 2.53, 0], [0, 0, 2.23]], "born_charges_e": [{"site": "Cs", "mean": 1.36, "tensor": [[1.31, 0, 0], [0, 1.3, 0], [0, 0, 1.47]]}, {"site": "Ca", "mean": 2.44, "tensor": [[2.47, 0, 0], [0, 2.51, 0], [0, 0, 2.34]]}, {"site": "C1", "mean": 2.21, "tensor": [[3.19, 0, 0], [0, 3.19, 0], [0, 0, 0.25]]}, {"site": "C2", "mean": 2.17, "tensor": [[3.15, 0.04, 0], [-0.04, 3.15, 0], [0, 0, 0.2]]}, {"site": "O1", "mean": -1.63, "tensor": [[-2.75, 0, 0], [0, -1.2, 0], [0, 0, -0.93]]}, {"site": "O2", "mean": -1.55, "tensor": [[-1.59, -0.39, 0], [-0.34, -2.31, 0], [0, 0, -0.74]]}, {"site": "F", "mean": -1.26, "tensor": [[-1.17, 0, 0], [0, -0.98, 0], [0, 0, -1.61]]}]}, "structure": {"cell": {"a": 9.282, "c": 4.549}, "sites": [["Cs", "3f", 0.279, 0, 0], ["Ca", "3g", 0.6135, 0, 0.5], ["C", "1b", 0, 0, 0.5], ["C", "2d", "1/3", "2/3", 0.5], ["O", "3g", 0.8614, 0, 0.5], ["O", "6k", 0.2068, 0.5183, 0.5], ["F", "3f", 0.6158, 0, 0]], "relaxed_in": "r²SCAN", "starting_structure": "a measured one from the Crystallography Open Database"}, "ground_state": {"method": "r²SCAN", "program": "dft", "energy_above_hull_meV_per_atom": 0, "magnetic_order": "none"}, "run_times": {"this_property": ["HSE06 single point (21 atoms, 16 k-points): 9 s on 16 vCPUs (AMD EPYC).", "HSE06 DFPT permittivity and Born charges with their ground state (21 atoms, 16 k-points, further k-points of its own for the field's response): 50 s on 16 vCPUs (AMD EPYC).", "Together these used 16 vCPU-minutes."]}}